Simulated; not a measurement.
{"step": "Ni(EtCp)2* → Ni(EtCp)* + (EtCp)*", "covered_by": "Al*, 20 in the cell, or 12.2 a nm²", "abbreviations": {"EtCp": "ethylcyclopentadienyl, C7H9"}, "face": "NiAl(110)", "about": "Part of a network of reactions for the thermal atomic layer deposition of NiAl on itself. The slab was cut from the crystal at rev-vdW-DF2's lattice (a = 2.881 Å), and is 6.2 Å thick, with its lowest 50% of atoms held and Al and Ni outermost. In rev-vdW-DF2 it had the lowest surface energy of 8 endings of 5 low-index faces that aren't polar, each in its smallest cell, at chemical potentials midway between those of the film's equilibria with its two neighbouring solids. In rev-vdW-DF2's tests of this slab with Cl, CO and an adatom, a finer k-mesh than the energies' moved an energy of adsorption by up to 0.02 eV (1.2%), a wider cell (where the site was the same) by 0.01 eV (1.1%), and more held layers by 0.04 eV (2.9%), where the percentages are of those energies' mean size.", "method": "Plane-wave PAW DFT in our DFT code. rev-vdW-DF2 made the structures and vibrations, from starts that learned potentials proposed, and r²SCAN+rVV10, optB88-vdW and RPBE are single points on those structures. optB88-vdW is close kin to rev-vdW-DF2, so their agreement shows little. RPBE has no dispersion, so it binds large fragments too weakly, to the slab and to each other. A star marks what is adsorbed. Energies are electronic, with no zero-point energy unless they say so. PET-MAD ran with D3 dispersion. The slab is Al56Ni56, with its lowest 56 atoms held, in a cell of 1.64 nm² by 27.5 Å, with a dipole correction. Its k-mesh is 2×2 shifted for structures and 3×3 for energies, which are extrapolated from a Gaussian smearing of 0.2 eV. Each energy had a search for lower electronic states. rev-vdW-DF2's also tested for a magnet, and the other methods have spin only where it found one. In a bond or a structure the slab's atoms are marked (s) and the layer's (l), and z is from the slab's highest atom under the layer alone. Atoms count as bonded within 1.22 times the sum of their covalent radii plus 0.1 Å, and hollows of different stacking aren't told apart. Wavenumbers are with the slab held still, so by the reduced mass the stretch of a bond to one of its atoms is too low, by up to about half where that atom is much the lighter. The layer is held still too, so the stretch of a heavy atom's bond to one of its light atoms can be several times too low. The layer serves as the surface. Its atoms stay near their places in the lowest arrangement found in which all touch the slab, and none of the slab's moves by over about 1.8 Å. Each energy is taken against that layer alone. Whatever the equation names is added to the whole layer. Whether such a layer would form, or last at a process's temperature, isn't tested here. Each reactant and product is at its lowest found, in a cell of its own with the whole layer. But Ni(EtCp)2* was sought by landing the free molecule, so a lower form may lie behind a barrier. A path may pass through such a form, and the values still count from the given one.", "the_layer_alone_in_rev-vdW-DF2": {"copies_by_their_bonds": {"Al to 1 Al and 2 Ni": 10, "Al to 2 Al and 1 Ni": 6, "Al to 2 Al and 2 Ni": 4}, "contacts_of_bonding_length_between_copies": {"Al–Al": 47}}, "search": "The learned potential PET-MAD began 32 scans, and refined the lowest. DFT tried 2 of its lowest paths, and a lower one may exist. Moves between sites are taken to be faster than the step.", "known_errors": ["Against 15 barriers of small molecules on Ru, Rh, Ir and NiAl, derived from measurements (three are those of functionals that match molecular beams, one of them RPBE), the mean absolute error was 0.41 eV (46% of the mean size) in rev-vdW-DF2, 0.50 (55%) in r²SCAN+rVV10, 0.35 (39%) in optB88-vdW and 0.16 (18%) in RPBE. On average rev-vdW-DF2 put the 7 from the gas 0.56 eV (77%) too low, the 5 splittings on the surface 0.29 eV (31%) too low and the 3 recombinations 0.28 eV (22%) too high. In rev-vdW-DF2, 29 differences between them of over 0.2 eV (0.87 on average) were 58% off, and 86% had the right sign. So rev-vdW-DF2 missed our pass mark (0.2 eV and 25%, with differences under 50% off and 85% right in sign). RPBE met it. Trends between faces are barely tested. No measured case had a halogen, a precursor or a large ligand, or was on Mo or a silicide.", "In all 26 whole reactions that were checked against tabulated enthalpies (of metal halides, carbonyls and RuO₄), all four methods put the way from the gaseous precursor to the film too far uphill, by a mean 1.6 to 1.9 eV a molecule (47% to 57% of the mean size). Their spread doesn't show this error, and how it's shared among the steps is unknown.", "That check is of clean faces. Among spectators only two values were checked, water's binding among O on Ru and CO's barrier to burning among O on Rh (with 0.44 of a layer, against the measured 0.5), and the mean absolute error was 0.18 eV (20% of the mean size) in rev-vdW-DF2, 0.33 (37%) in r²SCAN+rVV10, 0.18 (21%) in optB88-vdW and 0.27 (30%) in RPBE. These are too few for a pass.", "A lower arrangement may exist. A fragment that is no step's reactant has seldom had such a start.", "Of 161 random states and tops on covered faces, a search twice as long from another seed found one lower by over 0.1 eV for 29 (18%), by 1.12 eV at most, and only a higher one for 25. It found one for 1 of the 2 that had none.", "In 14 random cases with no spin in the narrower cells, VASP's r²SCAN+rVV10 gave the saddles' heights over their two ends within 0.008 eV of this program's on average (1.0% of their mean size), and 0.04 eV at worst."], "outcome": "The top is a saddle that was converged on DFT's forces, with a negative curvature along its mode. DFT relaxations from its two sides gave the structures before and after it. Those could stop at 0.05 eV/Å, so either may be a shelf and no true minimum. It's the highest point of a path of several stages, not all of which DFT followed. The reactants are still whole on both sides of this saddle, so it only changes how they're bound. A further search went on from there towards the products, and its top lies 0.08 eV lower in rev-vdW-DF2.", "top_above_the_reactants_eV": {"covered": {"rev-vdW-DF2": 0.84, "r²SCAN+rVV10": 0.68, "optB88-vdW": 0.84, "RPBE": 0.99, "range": "0.31 eV, 37% of their mean size (0.16 eV without RPBE)"}, "clean": {"rev-vdW-DF2": 0.75, "r²SCAN+rVV10": 0.88, "optB88-vdW": 0.78, "RPBE": 1.16}}, "top_above_the_free_molecule_eV": {"covered": {"rev-vdW-DF2": -0.76, "r²SCAN+rVV10": -0.69, "optB88-vdW": -0.86, "RPBE": 0.89, "range": "1.75 eV, 219% of their mean size (0.17 eV without RPBE)", "signs": "differ, but only by RPBE's"}, "clean": {"rev-vdW-DF2": -0.28, "r²SCAN+rVV10": -0.15, "optB88-vdW": -0.36, "RPBE": 1.34}}, "rise_of_the_top_from_the_clean_face_eV": {"rev-vdW-DF2": -0.47, "r²SCAN+rVV10": -0.55, "optB88-vdW": -0.5, "RPBE": -0.45, "range": "0.10 eV, 20% of their mean size (0.08 eV without RPBE)", "signs": "agree"}, "rates": {"about": "By transition-state theory, at kT/h over the highest in free energy of the top and the two sides, with no tunnelling, diffusion or count of equivalent paths. Where two fragments meet, a constant is per site, and is to be multiplied by both coverages. The adsorbate's atoms vibrate harmonically on a rigid slab, with imaginary modes and those under 50 cm⁻¹ raised to that, which understates the entropy of what is loosely bound. They leave out the layer's own vibrations and the entropy of its arrangements. The products apart have no energy here, so no rise to them is counted.", "°C": [200, 300, 400], "forward": {"rev-vdW-DF2_zero_point_change_to_the_top_eV": -0.07, "rev-vdW-DF2_prefactor_over_the_top_at_300_°C_per_s": "6.0e+12", "log10_rate_constant_per_s": {"rev-vdW-DF2": [4.5, 6.0, 7.1], "r²SCAN+rVV10": [6.3, 7.4, 8.3], "optB88-vdW": [4.6, 6.0, 7.1], "RPBE": [3.0, 4.7, 5.9], "range": [3.3, 2.7, 2.4], "range_without_RPBE": [1.8, 1.4, 1.2]}}, "from_the_gas": {"about": "Of an ideal gas that is trapped at every collision, and then either leaves or takes this step, on 15 sites a nm².", "collisions_per_site_and_s_at_10_Pa": [5200.0, 4700.0, 4300.0], "log10_chance_per_collision": {"rev-vdW-DF2": [0.0, -0.4, -1.2], "r²SCAN+rVV10": [-0.1, -0.9, -1.7], "optB88-vdW": [0.0, -0.1, -0.6], "RPBE": [-16.4, -14.7, -13.5], "range": [16.4, 14.6, 12.9], "range_without_RPBE": [0.1, 0.8, 1.1]}}}, "in_rev-vdW-DF2": {"apart": {"Ni(EtCp)2*": "C to 1 Al (×2)"}, "along_the_path": {"before": {"eV_against_the_top_on_the_structures_mesh": -0.75, "parting_Ni1–C30_Å": 2.16, "bonded": "C to 1 Al (×2)"}, "top": {"eV_against_the_top_on_the_structures_mesh": 0.0, "parting_Ni1–C30_Å": 2.09, "bonded": "C to 1 Al (×2)"}, "after": {"eV_against_the_top_on_the_structures_mesh": -0.06, "parting_Ni1–C30_Å": 2.07, "bonded": "C to 1 Al (×2)"}}, "at_the_top": {"bonds_to_the_slab_Å": {"C10–Al(l)": [2.05], "C12–Al(l)": [2.09]}, "own_bonds_Å": {"C2–C6": 1.52, "Ni1–C9": 1.93, "C6–C9": 1.5, "Ni1–C10": 2.17, "C9–C10": 1.5, "Ni1–H11": 1.77, "C10–H11": 1.17, "C10–C12": 1.53, "C12–C14": 1.46, "C9–C16": 1.45, "C14–C16": 1.38, "C18–C22": 1.52, "Ni1–C25": 2.18, "C22–C25": 1.5, "Ni1–C26": 2.12, "C25–C26": 1.44, "Ni1–C28": 2.11, "C26–C28": 1.42, "Ni1–C30": 2.09, "C28–C30": 1.43, "Ni1–C32": 2.13, "C25–C32": 1.42, "C30–C32": 1.44}, "bader_charge_e": -1.02, "bader_charges_e": {"Ni1": 0.59, "C2": 0.02, "C6": 0.04, "C9": -0.11, "C10": -0.63, "C12": -0.52, "C14": -0.06, "C16": -0.07, "C18": 0.02, "C22": 0.06, "C25": -0.08, "C26": -0.13, "C28": -0.1, "C30": -0.12, "C32": -0.11}, "work_function_eV": {"the_layer_alone": 4.48, "with_it": 3.91}, "moment_of_the_cell_μB": 0.67, "wavenumbers_cm-1": "80i 30 37 45 58 66 83 92 102 106 140 147 158 195 215 231 240 258 284 306 315 337 406 418 443 548 565 579 610 615 634 735 753 756 761 776 789 808 815 826 850 857 872 891 893 956 966 971 1000 1009 1029 1031 1037 1045 1047 1059 1078 1120 1165 1182 1196 1218 1224 1240 1258 1289 1319 1327 1345 1356 1360 1367 1386 1387 1413 1436 1438 1442 1446 1448 1461 2336 2747 2879 2911 2924 2929 2939 2974 2990 3001 3005 3011 3091 3115 3122 3130 3141 3149", "structure_Å": "Ni1 0.00 0.00 5.82; C2 1.18 -3.37 5.34; H3 2.27 -3.39 5.45; H4 0.74 -3.10 6.32; H5 0.86 -4.39 5.09; C6 0.73 -2.40 4.26; H7 -0.35 -2.50 4.06; H8 1.22 -2.69 3.30; C9 1.05 -0.96 4.51; C10 0.50 0.19 3.72; H11 -0.48 0.59 4.22; C12 1.57 1.28 3.75; H13 1.18 2.30 3.88; C14 2.54 0.83 4.74; H15 3.38 1.42 5.10; C16 2.26 -0.47 5.14; H17 2.88 -1.07 5.80; C18 -3.92 -1.30 5.66; H19 -4.87 -1.22 5.11; H20 -3.24 -1.91 5.03; H21 -4.11 -1.86 6.59; C22 -3.33 0.07 5.93; H23 -4.04 0.67 6.54; H24 -3.23 0.63 4.98; C25 -2.01 0.05 6.65; C26 -1.25 1.21 7.03; H27 -1.52 2.24 6.81; C28 -0.11 0.80 7.78; H29 0.65 1.44 8.21; C30 -0.12 -0.64 7.81; H31 0.62 -1.27 8.29; C32 -1.30 -1.09 7.12; H33 -1.60 -2.12 7.00; Al(l) -0.25 -0.04 1.83; Al(l) 2.49 1.41 1.87"}}, "notes": ["Ni(EtCp)2* is bound differently on the clean face (no bond to the slab), so the two faces' values are of unlike states.", "Ni(EtCp)2* is taken as it lands from the gas, with no full bond from its Ni to the slab. A form with one may be much lower, and may be the one in which it lands on another face.", "On the clean face, the saddle's mode hardly changes the reacting Ni–C distance, so it's mainly another motion, such as a turn, a slide or an approach to the slab.", "The top's structure and vibrations were found without spin. Its single point has spin, which lowers it by 0.03 eV in rev-vdW-DF2.", "The two faces' tops are bound in unlike ways, so their difference includes a change of path."], "run_times": ["a search for a fragment's layers with the learned potential PET-MAD (146 atoms): 3,855 s on 16 vCPUs (AMD EPYC).", "anneals by molecular dynamics, and relaxations with a learned potential, and not DFT (132 atoms): 59 s on one shared H100.", "relaxations with a learned potential, and not DFT (132 atoms): 1 s on one shared H100.", "rev-vdW-DF2 relaxation of a slab in our DFT code, 4 runs (132 atoms): 71 to 96 s each on 16 vCPUs (AMD EPYC).", "rev-vdW-DF2 single point on a slab in our DFT code, with a search for lower electronic states, 4 runs (132 to 165 atoms): 49 to 875 s each on 16 vCPUs (AMD EPYC).", "a search for a fragment's poses with the learned potential PET-MAD (165 atoms): 1,670 s on 16 vCPUs (AMD EPYC).", "a search for a step's saddles with the learned potential PET-MAD, 2 runs (165 atoms): 4,781 to 5,979 s each on 16 vCPUs (Intel Xeon).", "rev-vdW-DF2 search for a saddle and its ends in our DFT code, with the learned potential PET-MAD choosing the steps, 2 runs (165 atoms): 5,346 to 6,615 s each on 16 vCPUs (AMD EPYC, Intel Xeon).", "r²SCAN+rVV10 single point on a slab in our DFT code, with a search for lower electronic states (132 atoms): 943 s on 16 vCPUs (Intel Xeon).", "optB88-vdW single point on a slab in our DFT code, with a search for lower electronic states (132 atoms): 141 s on 16 vCPUs (Intel Xeon).", "RPBE single point on a slab in our DFT code, with a search for lower electronic states (132 atoms): 125 s on 16 vCPUs (Intel Xeon).", "r²SCAN+rVV10 single point on a slab in our DFT code, with a search for lower electronic states (165 atoms): 391 s on 32 vCPUs (AMD EPYC).", "optB88-vdW single point on a slab in our DFT code, with a search for lower electronic states (165 atoms): 296 s on 32 vCPUs (AMD EPYC).", "RPBE single point on a slab in our DFT code, with a search for lower electronic states (165 atoms): 830 s on 32 vCPUs (Intel Xeon).", "rev-vdW-DF2 force constants of an adsorbate by finite differences in our DFT code, 6 runs (165 atoms): 1,013 to 2,098 s each on 16 vCPUs (AMD EPYC, Intel Xeon)."]}